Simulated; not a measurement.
{"formula": "CaAg2GeF8", "space_group": "P2/m", "property": "effective masses", "method": {"name": "r²SCAN without spin–orbit coupling or phonons, as the bare bands' conductivity masses, averaged over each edge's carriers at 300 K", "program": "The DFT code and BoltzTraP2 26.3.1"}, "notes": ["A carrier's mass is the harmonic mean over directions.", "The distance to the next band is the least at one k-point, among the states within 0.1 eV of the edge.", "Values are capped at 50 mₑ. A heavier mass is only rough, and the interpolation's noise can make it far too light.", "Coordinates of k are in the reciprocal axes of the conventional cell.", "The remaining notes are on the crystal's structure and ground state.", "r²SCAN puts Cu's and Ag's filled d levels too high, so such a compound's gap is typically 1 to 2 eV too narrow, and can close."], "caution": "Some of these results are doubtful; see the notes after them.", "values": {"electron_mass_mₑ": 0.58, "electron_masses_by_direction_mₑ": {"at 11° from the normal to the ab plane": 0.54, "along b": 0.59, "at 11° from a": 0.64}, "electron_density_of_states_mass_mₑ": 0.58, "effective_density_of_conduction_states_at_300_K_per_cm3": 1.1e+19, "conduction_bottom_at": "Γ", "distance_to_the_next_conduction_band_eV": 3.25, "hole_mass_mₑ": 13, "hole_masses_by_direction_mₑ": {"along b": 5.1, "at 16° from [101]": 42, "at 21° from a": "over 50"}, "hole_density_of_states_mass_mₑ": 17, "effective_density_of_valence_states_at_300_K_per_cm3": 1.8e+21, "valence_top_at": "zone-boundary point k = (0.5, 0, 0)", "distance_to_the_next_valence_band_eV": 0.11}, "structure": {"cell": {"a": 4.639, "b": 6.728, "c": 5.682, "beta": 93.51}, "sites": [["Ag", "2i", 0, 0.2645, 0], ["Ca", "1g", 0.5, 0, 0.5], ["Ge", "1h", 0.5, 0.5, 0.5], ["F", "2m", 0.119, 0, 0.2562], ["F", "2n", 0.1779, 0.5, 0.312], ["F", "4o", 0.3626, 0.3023, 0.6807]], "relaxed_in": "r²SCAN", "starting_structure": "a calculated one from the Alexandria database"}, "ground_state": {"method": "r²SCAN", "program": "dft", "energy_above_hull_meV_per_atom": 81, "magnetic_order": "none"}, "notes_on_the_results": {"notes": ["Holes, whose edge lies at the zone-boundary point k = (0.5, 0, 0): 5.14 mₑ along b, 42.3 at 16° from [101] and 230 at 21° from a, with a harmonic mean of 13.5. Their density-of-states mass, with all bands and valleys, is 17.0 mₑ. At the edge's own wavevector, the next band lies 0.32 eV lower. Among the states within 0.1 eV of the edge, that vertical distance falls to about 0.11 eV.", "The gap of these bands, 2.17 eV, is well under HSE06's with spin–orbit coupling, 3.64, so their edges may be other states than the real ones, or have other shapes."], "on_the_method": {"known_error": "We have no test on bands as narrow as its holes', whose masses depend strongly on the functional, and whose real carriers often hop as small polarons."}}, "run_times": {"this_property": ["r²SCAN single point with band energies, 2 runs (12 atoms, 48 k-points): 11 s (bands at 1 k-point) and 21 s (bands at 93 k-points) on 4 vCPUs (AMD EPYC).", "r²SCAN single point with band energies, 4 runs (12 atoms, 48 k-points): from 7 s to 22 s (both of those: bands at 320 k-points) on 16 vCPUs (AMD EPYC), summing to 54 s.", "BoltzTraP2, band interpolation and Boltzmann transport (12 atoms, 4 bands, 503 irreducible k-points): 8 s on 4 vCPUs (AMD EPYC).", "Together these used 17 vCPU-minutes."]}}